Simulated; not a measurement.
{"material": "amorphous Si₄₂S₅₈", "family": "infrared chalcogenide glasses", "design": {"base": "S", "second": "Si", "second_percent": 42, "third": null, "third_percent": 0, "fourth": null, "fourth_percent": 0}, "nominal_atomic_percent": {"S": 58.0, "Si": 42.0}, "method": "A learned potential (a NEP) cooled 6 melts of about 100 atoms (starting temperature 1200 K) at 0.7 K/ps, under 0.3 GPa, and another, PET-MAD, annealed them. r²SCAN+rVV10 then relaxed each glass's atoms and volume at 0 K. The melts were cooled under a load, which was chosen to bring six trial glasses near their measured densities. So fast a quench leaves more disorder than a real glass has, and the composition may really crystallise or unmix. VASP then calculated the cells in r²SCAN+rVV10 at one k-point, without spin. A cell counts as relaxed if no force is over 0.15 eV/Å. A learned potential proposes how the ions follow a strain or a field, and directions in which it slides are pinned. That can leave one cell's modulus a fifth too high. The moduli are Voigt's averages, an upper bound. Neighbours are counted within 0.4 Å of the sum of their covalent radii but not across four-membered rings, and their means are over the atoms. The mean bond length averages each kind of bond's median. The formation energy is from the elements' crystals and molecules, whose runs had their own cutoff and k-meshes, with no correction. The electrons' responses are plain r²SCAN's. The spectrum is of independent electrons on a finer mesh, with the empty bands raised by HSE06's shift. Tauc's line is fitted where α is 100,000 to 400,000 per cm. The index is at 1550 nm, from that spectrum alone. The index leaves out the defects' absorption, below the Tauc gap or under 0.25 eV in r²SCAN. A nearly gapless cell's index can be a fifth from the others'.", "check_against_measurements": {"summary": "Against measurements on chalcogenide films and glasses, this method's mean error, and its root-mean-square error in a change, were: density 3% low and 4% (32 cases, and 1 with no value); Young's modulus 14% low and 20% (32 cases); index 7% high and 11% (18 cases); dielectric constant κ 4% high and 24% (8 cases, and 2 with no value); Tauc gap 22% low and 29% (27 cases). Over amorphous materials of all sorts, they were 1% high and 2% for 50 bond lengths, and 1% high and 13% for 53 coordination numbers. Between like materials the Tauc gap did no better than predicting no change. There were too few cases to judge dielectric constant κ. No formation energy or thermal conductivity was compared.", "properties": {"density": {"bar": "met", "least_change_taken_as_resolved": "10%"}, "Young's modulus": {"bar": "missed, with an error in a change of 20%, against a bar of 13% and 44% for predicting no change", "least_change_taken_as_resolved": "22%"}, "refractive index": {"bar": "missed, with an error in a change of 11%, against a bar of 3.5% and 22% for predicting no change", "least_change_taken_as_resolved": "13%"}, "mean bond length": {"bar": "missed, with an error in a change of 2.7% among films, against a bar of 2% and 22% for predicting no change", "least_change_taken_as_resolved": "4%"}, "mean coordination number": {"bar": "missed, with an error in a change of 13% (15% among films), against a bar of 10% and 69% for predicting no change", "least_change_taken_as_resolved": "17%"}}, "failed": {"Tauc gap, between like materials": "an error in a change of 29%, against a bar of 9% and 24% for predicting no change"}}, "remarks": ["Tauc's line is fitted to the cells' mean r²SCAN spectrum of independent electrons, raised by that much, where α is 100,000 to 400,000 cm⁻¹."], "density_g_per_cm3": {"mean": 1.794, "standard_error": 0.02, "cells": 6}, "youngs_modulus_gpa": {"mean": 20.359, "standard_error": 0.807, "cells": 5}, "refractive_index": {"mean": 2.02, "standard_error": 0.006, "cells": 4}, "static_dielectric_constant": {"mean": 5.601, "standard_error": 0.154, "cells": 4}, "tauc_gap_ev": {"mean": 2.82, "standard_error": 0.029, "cells": 4}, "mean_coordination": {"mean": 2.843, "standard_error": 0.003, "cells": 6}, "mean_bond_length_angstrom": {"mean": 2.182, "standard_error": 0.001, "cells": 6}, "formation_energy_ev_per_atom": {"mean": -0.503, "standard_error": 0.006, "cells": 6}, "reuss_lower_bound_on_youngs_modulus_gpa": 16.337, "neighbours": {"S": {"Si": {"number": 2.011, "median_distance_angstrom": 2.143}}, "Si": {"S": {"number": 2.778, "median_distance_angstrom": 2.143}, "Si": {"number": 1.198, "median_distance_angstrom": 2.362}}}, "spectrum": {"note": "Near and below the gap it includes the defect states that so fast a quench leaves.", "photon_energy_ev": [1.8, 2.3, 2.8, 3.3, 3.8, 4.3, 4.8, 5.3, 5.8], "epsilon_2": [0.044, 0.159, 0.224, 0.593, 1.296, 2.191, 3.246, 4.194, 5.041]}, "notes_on_the_results": {"remarks": ["Cell 5 gave no elastic constants. They came out unstable, which this method's noise can cause.", "HSE06's highest filled and lowest empty levels at Γ, which may be a defect's, lie 2.39, 1.64, 1.60, 1.75 eV apart in the cells. It puts the six levels on each side of the gap 0.59 eV further apart, on average, than r²SCAN does.", "The cells' own indices are 2.021, 2.035, 2.007, 2.018, and those cells' mean density is 1.816 g/cm³."]}, "run_times": ["melt and quench on a learned NEP in LAMMPS, and an anneal on PET-MAD-S 1.6, 6 runs (100 atoms): 1,188 to 1,248 s each on 4 vCPUs (AMD EPYC).", "r²SCAN+rVV10 relaxation in VASP, 6 runs (100 atoms): 406 to 1,847 s each on 16 vCPUs (AMD EPYC, Intel Xeon).", "r²SCAN response to a field in VASP, 4 runs (100 atoms): 776 to 1,971 s each on 16 vCPUs (AMD EPYC, Intel Xeon).", "r²SCAN+rVV10 force constants in VASP, 4 runs (100 atoms): 605 to 999 s each on 16 vCPUs (AMD EPYC).", "r²SCAN+rVV10 elastic constants in VASP, 5 runs (100 atoms): 831 to 1,583 s each on 16 vCPUs (AMD EPYC, Intel Xeon).", "HSE06 levels in VASP, 4 runs (100 atoms): 114 to 150 s each on 16 vCPUs (AMD EPYC, Intel Xeon).", "r²SCAN optical spectrum in VASP, 4 runs (100 atoms): 305 to 587 s each on 16 vCPUs (AMD EPYC, Intel Xeon).", "r²SCAN+rVV10 elastic constants in VASP, with no result: 1,158 s on 16 vCPUs (AMD EPYC)."]}